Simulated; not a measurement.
{"formula": "Zr2FeGa8", "space_group": "P4/mmm", "property": "plasma frequency and Fermi velocity", "method": {"name": "r²SCAN", "program": "The DFT code and BoltzTraP2 26.3.1", "known_error": "In our tests on 28 metals, its plasma frequencies missed the measured ones by 13% in the median and were mostly too high, most of all in the magnets Fe and FeSn, at 1.7 and 2.6 times the measured."}, "notes": ["BoltzTraP2 interpolated the bands from 975 irreducible k-points. The sums over the Fermi surface are at 300 K, without spin–orbit coupling. The plasma frequency is Drude's, unscreened. All electrons are taken to have one mean free path λ, which isn't calculated. Correlations that make electrons heavier are left out.", "These are the figures of the magnetic order that is given, and can change much with that order.", "The remaining notes are on the crystal's structure and ground state.", "r²SCAN puts the magnetic metals Cr, Fe and Co too low in energy beside many of their compounds, so one that has been made can seem unstable, most of all where that element is among its competing phases.", "r²SCAN can give a metal moments that are too large, or that the real one lacks, and can choose the wrong order."], "values": {"plasma_frequency_eV": 3.86, "rms_fermi_velocity_1e5_m_per_s": 4.54, "resistivity_times_mean_free_path_1e-16_ohm_m2": 16.4, "lowest_plasma_frequency_eV": 3.7, "highest_plasma_frequency_eV": 3.93, "resistivity_times_mean_free_path_along_best_axis_1e-16_ohm_m2": 15.9, "resistivity_times_mean_free_path_along_worst_axis_1e-16_ohm_m2": 17.5}, "structure": {"cell": {"a": 4.093, "c": 10.806}, "sites": [["Zr", "2g", 0, 0, 0.3118], ["Fe", "1a", 0, 0, 0], ["Ga", "2e", 0, 0.5, 0.5], ["Ga", "2h", 0.5, 0.5, 0.3095], ["Ga", "4i", 0, 0.5, 0.1208]], "relaxed_in": "r²SCAN", "starting_structure": "a calculated one, made by putting other elements into a structure from the Materials Project or the Crystallography Open Database and relaxing it with the learned potential PET-OMat"}, "ground_state": {"method": "r²SCAN", "program": "dft", "energy_above_hull_meV_per_atom": 19, "magnetic_order": "antiferromagnetic"}, "notes_on_the_results": {"notes": ["The plasma frequency is 3.93 eV in the ab plane and 3.70 along c, with a root mean square of 3.86. On their own k-mesh, these sums have 0.45 states per eV and atom at the Fermi level.", "The resistivity times λ is 15.9 × 10⁻¹⁶ Ω m² in the ab plane and 17.5 along c, with a harmonic mean of 16.4."]}, "run_times": {"this_property": ["r²SCAN single point with band energies, 10 runs (22 atoms, 243 k-points, spin-polarised): from 23 s (bands at 30 k-points) to 2.6 min (bands at 320 k-points) on 16 vCPUs (AMD EPYC), summing to 17 min.", "BoltzTraP2, band interpolation and Boltzmann transport, 5 runs (22 atoms): from 3 s (16 bands, 30 irreducible k-points) to 13 s (18 bands, 975 irreducible k-points) on 4 vCPUs (Intel Xeon), summing to 33 s.", "Together these used 4.5 vCPU-hours."]}}